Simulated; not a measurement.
{"material": "amorphous Si₈₅O₉H₆ at 2.171 g/cm³", "family": "covalent amorphous films", "design": {"base": "Si", "second": "H", "second_percent": 6, "third": "O", "third_percent": 9, "fourth": null, "fourth_percent": 0, "packing": 93}, "nominal_atomic_percent": {"H": 6.0, "O": 9.0, "Si": 85.0}, "method": "One cell of this glass, which learned potentials quenched from the melt and DFT then relaxed. One cell's values scatter about the glass's. Springs hindered gas molecules from forming while it was hot, and O from bonding to C or H. The density is an input. So fast a quench leaves far more dangling bonds than a real film has, and the composition may really crystallise or unmix. VASP then calculated the cells in r²SCAN+rVV10 at one k-point, without spin. A cell counts as relaxed if no force is over 0.15 eV/Å. A learned potential proposes how the ions follow a strain or a field, and directions in which it slides are pinned. That can leave one cell's modulus a fifth too high. The moduli are Voigt's averages, an upper bound. Neighbours are counted within 0.4 Å of the sum of their covalent radii but not across four-membered rings, and their means are over the atoms other than hydrogen. The mean bond length averages each kind of bond's median, and leaves out bonds to hydrogen. The formation energy is from the elements' crystals and molecules, whose runs had their own cutoff and k-meshes, with no correction. The electrons' responses are plain r²SCAN's. The spectrum is of independent electrons on a finer mesh, with the empty bands raised by HSE06's shift. The index is at 633 nm, from ε∞ in a finite field, with that spectrum's dispersion. A defect's absorption can pull a cell's index below √ε∞.", "check_against_measurements": {"summary": "Against measurements on deposited films, at their measured densities, this method's mean error, and its root-mean-square error in a change, were: Young's modulus 15% high and 31% (9 cases, and 4 with no value); index 31% high and 76% (10 cases, and 7 with no value); dielectric constant κ 4% low and 23% (13 cases, and 1 with no value). Over amorphous materials of all sorts, they were 1% high and 2% for 50 bond lengths, and 1% high and 13% for 53 coordination numbers. The index did no better than predicting no change. No formation energy or thermal conductivity was compared.", "properties": {"Young's modulus": {"bar": "missed, with an error in a change of 31%, against a bar of 22% and 143% for predicting no change", "least_change_taken_as_resolved": "37%"}, "dielectric constant κ": {"bar": "missed, with an error in a change of 23%, against a bar of 15% and 40% for predicting no change", "least_change_taken_as_resolved": "27%"}, "mean bond length": {"bar": "missed, with an error in a change of 2.7% among films, against a bar of 2% and 22% for predicting no change", "least_change_taken_as_resolved": "4%"}, "mean coordination number": {"bar": "missed, with an error in a change of 13% (15% among films), against a bar of 10% and 69% for predicting no change", "least_change_taken_as_resolved": "17%"}}, "failed": {"refractive index": "an error in a change of 76%, against a bar of 3.5% and 18% for predicting no change"}}, "atoms_in_the_cell": {"H": 6, "O": 10, "Si": 89}, "density_g_per_cm3": 2.171, "youngs_modulus_gpa": 99.075, "mean_coordination": 3.758, "mean_bond_length_angstrom": 2.292, "formation_energy_ev_per_atom": -0.154, "pressure_gpa": -1.594, "bulk_modulus_gpa": 57.233, "shear_modulus_gpa": 40.89, "electronic_dielectric_constant": 11.214, "hse06_gap_between_levels_at_gamma_ev": 1.158, "failures": [], "structure_from_the_learned_potential": {"cubic_cell_side_angstrom": 12.68, "positions_angstrom": {"H": [[6.209, 8.178, 11.146], [0.119, 8.042, 12.371], [3.422, 10.24, 9.344], [1.011, 5.616, 0.005], [6.98, 2.338, 7.426], [4.643, 9.751, 7.321]], "O": [[0.963, 11.496, 0.214], [0.505, 10.465, 4.95], [3.917, 8.831, 5.119], [2.46, 9.223, 0.48], [4.905, 7.274, 7.027], [3.142, 11.499, 1.649], [12.397, 6.891, 4.029], [4.073, 8.796, 2.547], [3.658, 6.857, 0.832], [0.96, 10.084, 2.406]], "Si": [[4.348, 3.514, 11.804], [1.84, 7.976, 7.551], [7.388, 9.516, 1.536], [5.022, 0.184, 7.882], [11.685, 5.505, 9.047], [7.658, 12.556, 5.645], [0.747, 10.058, 8.225], [1.86, 1.123, 10.509], [7.836, 7.272, 0.932], [11.688, 2.253, 6.075], [7.732, 10.123, 8.974], [9.894, 4.179, 9.932], [5.429, 1.687, 10.891], [5.962, 0.421, 2.266], [7.998, 1.717, 1.983], [11.174, 9.423, 8.52], [8.253, 4.952, 8.421], [0.965, 0.621, 3.372], [10.407, 1.884, 10.015], [4.649, 2.248, 2.69], [2.274, 2.734, 8.797], [10.818, 7.507, 9.917], [4.182, 4.65, 5.394], [2.378, 2.068, 2.07], [6.879, 9.611, 3.862], [2.194, 2.615, 12.383], [9.568, 4.6, 12.421], [0.082, 10.973, 3.448], [4.894, 8.343, 3.9], [2.001, 0.563, 5.527], [5.183, 6.033, 3.741], [11.146, 6.281, 6.873], [3.797, 5.573, 1.912], [7.704, 8.176, 7.726], [9.752, 12.304, 4.764], [3.802, 0.109, 11.315], [7.323, 2.154, 5.986], [4.732, 2.397, 8.761], [0.734, 4.357, 11.932], [9.679, 1.695, 3.646], [0.499, 11.963, 9.795], [2.845, 6.296, 9.074], [1.845, 4.535, 5.125], [12.189, 4.107, 2.443], [9.832, 10.839, 9.871], [10.143, 6.685, 0.854], [1.189, 4.728, 9.642], [11.325, 12.669, 6.477], [1.882, 10.578, 1.174], [1.837, 4.277, 2.751], [7.287, 12.144, 7.862], [6.837, 6.851, 11.39], [4.511, 11.887, 0.753], [5.273, 3.901, 1.152], [7.262, 0.175, 11.321], [0.403, 6.498, 5.546], [9.063, 6.503, 4.195], [4.369, 11.364, 9.617], [5.146, 2.522, 4.998], [11.209, 0.068, 8.796], [9.886, 8.418, 6.839], [8.917, 0.398, 0.354], [9.13, 8.891, 4.591], [8.691, 0.376, 9.518], [1.328, 2.626, 6.566], [7.367, 5.787, 2.735], [5.975, 11.818, 4.258], [9.449, 3.022, 5.57], [7.653, 3.948, 1.258], [10.581, 10.279, 12.084], [9.207, 5.23, 6.179], [6.307, 10.716, 10.737], [11.155, 6.141, 3.121], [4.923, 5.513, 10.581], [3.846, 8.476, 0.956], [4.472, 5.72, 7.429], [8.444, 6.99, 9.601], [4.346, 0.326, 5.624], [3.953, 8.579, 6.73], [9.257, 10.906, 1.218], [10.372, 10.554, 3.315], [11.335, 8.073, 12.093], [12.324, 11.802, 11.949], [5.94, 4.474, 8.717], [5.564, 9.884, 0.127], [0.639, 11.44, 6.295], [11.507, 3.397, 0.281], [11.023, 1.167, 12.198], [11.937, 2.183, 3.72]]}}, "structure_relaxed_by_dft": {"cubic_cell_side_angstrom": 12.68, "positions_angstrom": {"H": [[6.187, 8.176, 11.154], [0.126, 8.051, 12.36], [3.426, 10.228, 9.339], [0.939, 5.651, 0.015], [6.975, 2.323, 7.407], [4.64, 9.795, 7.289]], "O": [[0.982, 11.505, 0.24], [0.478, 10.461, 4.942], [3.912, 8.815, 5.107], [2.503, 9.243, 0.473], [4.91, 7.296, 7.049], [3.163, 11.514, 1.675], [12.396, 6.846, 4.048], [4.104, 8.793, 2.546], [3.654, 6.854, 0.837], [0.985, 10.066, 2.415]], "Si": [[4.352, 3.505, 11.831], [1.858, 8.005, 7.59], [7.392, 9.514, 1.543], [5.0, 0.187, 7.885], [11.695, 5.504, 9.057], [7.646, 12.55, 5.628], [0.72, 10.065, 8.235], [1.858, 1.15, 10.517], [7.845, 7.275, 0.933], [11.669, 2.251, 6.072], [7.75, 10.137, 8.964], [9.909, 4.156, 9.928], [5.413, 1.686, 10.891], [5.977, 0.42, 2.256], [7.996, 1.714, 1.969], [11.153, 9.415, 8.543], [8.259, 4.929, 8.43], [0.957, 0.617, 3.358], [10.431, 1.877, 10.02], [4.656, 2.233, 2.694], [2.286, 2.744, 8.792], [10.806, 7.486, 9.943], [4.191, 4.656, 5.394], [2.384, 2.064, 2.075], [6.893, 9.616, 3.864], [2.179, 2.636, 12.393], [9.559, 4.591, 12.407], [0.079, 10.97, 3.431], [4.917, 8.342, 3.908], [1.985, 0.557, 5.527], [5.196, 6.038, 3.741], [11.13, 6.308, 6.894], [3.794, 5.579, 1.926], [7.687, 8.186, 7.739], [9.749, 12.33, 4.762], [3.784, 0.098, 11.312], [7.314, 2.153, 5.964], [4.737, 2.399, 8.755], [0.702, 4.377, 11.952], [9.68, 1.706, 3.618], [0.519, 11.963, 9.799], [2.872, 6.263, 9.088], [1.863, 4.512, 5.123], [12.183, 4.095, 2.434], [9.838, 10.868, 9.877], [10.151, 6.669, 0.853], [1.194, 4.717, 9.659], [11.307, 12.67, 6.494], [1.908, 10.58, 1.19], [1.829, 4.281, 2.745], [7.271, 12.153, 7.851], [6.846, 6.853, 11.394], [4.514, 11.886, 0.747], [5.255, 3.913, 1.18], [7.249, 0.175, 11.298], [0.383, 6.453, 5.562], [9.065, 6.505, 4.2], [4.363, 11.354, 9.614], [5.137, 2.519, 4.992], [11.214, 0.053, 8.818], [9.875, 8.448, 6.84], [8.906, 0.396, 0.335], [9.143, 8.902, 4.581], [8.677, 0.412, 9.481], [1.314, 2.623, 6.564], [7.375, 5.789, 2.733], [5.955, 11.806, 4.24], [9.426, 3.042, 5.523], [7.647, 3.951, 1.249], [10.584, 10.287, 12.092], [9.217, 5.233, 6.186], [6.309, 10.702, 10.719], [11.157, 6.12, 3.121], [4.947, 5.492, 10.583], [3.879, 8.476, 0.954], [4.497, 5.727, 7.413], [8.443, 6.973, 9.594], [4.335, 0.311, 5.624], [3.954, 8.602, 6.731], [9.251, 10.914, 1.217], [10.377, 10.587, 3.307], [11.336, 8.084, 12.106], [12.353, 11.785, 11.955], [5.956, 4.471, 8.696], [5.59, 9.884, 0.115], [0.611, 11.436, 6.291], [11.487, 3.372, 0.279], [11.032, 1.14, 12.204], [11.94, 2.175, 3.712]]}}, "run_times": ["melt and quenches on learned NEPs in LAMMPS, and an anneal on PET-MAD-S 1.6, 6 runs (101 to 105 atoms): 3,800 to 4,994 s each on 4 vCPUs (AMD EPYC).", "r²SCAN+rVV10 relaxation in VASP, 6 runs (101 to 105 atoms): 587 to 1,257 s each on 16 vCPUs (AMD EPYC, Intel Xeon).", "r²SCAN response to a field in VASP, with no result, 2 runs: 112 to 115 s each on 16 vCPUs (AMD EPYC).", "r²SCAN+rVV10 elastic constants in VASP, 6 runs (101 to 105 atoms): 1,267 to 2,237 s each on 16 vCPUs (AMD EPYC).", "HSE06 levels in VASP, 4 runs (101 to 105 atoms): 110 to 880 s each on 16 vCPUs (AMD EPYC, Intel Xeon).", "r²SCAN optical spectrum in VASP, 4 runs (101 to 105 atoms): 494 to 1,260 s each on 16 vCPUs (AMD EPYC, Intel Xeon).", "r²SCAN response to a field in VASP, 2 runs (101 to 105 atoms): 1,424 to 2,461 s each on 16 vCPUs (AMD EPYC).", "r²SCAN+rVV10 force constants in VASP, 2 runs (101 to 105 atoms): 781 to 1,034 s each on 16 vCPUs (AMD EPYC)."]}